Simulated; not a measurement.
{"formula": "PdSeS", "space_group": "C2/m", "property": "plasma frequency and Fermi velocity", "method": {"name": "r²SCAN", "program": "The DFT code and BoltzTraP2 26.3.1", "known_error": "In our tests on 28 metals, its plasma frequencies missed the measured ones by 13% in the median and were mostly too high, most of all in the magnets Fe and FeSn, at 1.7 and 2.6 times the measured."}, "notes": ["BoltzTraP2 interpolated the bands from 3350 irreducible k-points. The sums over the Fermi surface are at 300 K, without spin–orbit coupling. The plasma frequency is Drude's, unscreened. All electrons are taken to have one mean free path λ, which isn't calculated. Correlations that make electrons heavier are left out."], "caution": "Some of these results are doubtful; see the notes after them.", "values": {"plasma_frequency_eV": 0.72, "rms_fermi_velocity_1e5_m_per_s": 3.01, "resistivity_times_mean_free_path_1e-16_ohm_m2": 318, "lowest_plasma_frequency_eV": 0.51, "highest_plasma_frequency_eV": 0.94, "resistivity_times_mean_free_path_along_best_axis_1e-16_ohm_m2": 218, "resistivity_times_mean_free_path_along_worst_axis_1e-16_ohm_m2": 538}, "structure": {"cell": {"a": 7.747, "b": 3.562, "c": 9.014, "beta": 97.58}, "sites": [["Pd", "4i", 0.0026, 0, 0.261], ["Se", "4i", 0.3891, 0, 0.8911], ["S", "4i", 0.4083, 0, 0.4039]], "relaxed_in": "r²SCAN", "starting_structure": "a calculated one from the Alexandria database"}, "ground_state": {"method": "r²SCAN", "program": "dft", "energy_above_hull_meV_per_atom": 49, "magnetic_order": "none"}, "notes_on_the_results": {"notes": ["The plasma frequency is 0.94 eV at 3° from [101], 0.64 along b and 0.51 at 12° from [10−1], with a root mean square of 0.72. On their own k-mesh, these sums have 0.045 states per eV and atom at the Fermi level.", "The resistivity times λ is 218 × 10⁻¹⁶ Ω m² at 3° from [101], 335 along b and 538 at 11° from [10−1], with a harmonic mean of 318.", "In this method it has few carriers, whose number rests on a slight overlap of the bands, so these figures are only rough.", "The remaining notes are on the crystal's structure and ground state.", "Another structure of this formula, one from the Materials Project in space group P2_12_12_1, lies 40 meV per atom below the crystal.", "The ground state's bands, in r²SCAN, touch or overlap only slightly, and that functional can close a real gap."]}, "run_times": {"this_property": ["r²SCAN single point with band energies, 8 runs (6 atoms, 432 k-points): from 8 s (bands at 320 k-points) to 26 s (bands at 1,675 k-points) on 16 vCPUs (Intel Xeon), summing to 2.3 min.", "BoltzTraP2, band interpolation and Boltzmann transport, 3 runs (6 atoms, 2 bands): from 2 s (165 irreducible k-points) to 7 s (1,234 irreducible k-points) on 4 vCPUs (AMD EPYC), summing to 11 s.", "BoltzTraP2, band interpolation and Boltzmann transport (6 atoms, 2 bands, 3,350 irreducible k-points): 30 s on 32 vCPUs (AMD EPYC).", "Together these used 54 vCPU-minutes."]}}